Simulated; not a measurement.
{"formula": "La4ScGa5", "space_group": "P4/mmm", "property": "Bader charges", "method": {"name": "r²SCAN, with Bader's analysis of the density", "program": "our DFT code", "known_error": "In our tests on over 100 crystals, our DFT code's and VASP's mean charges of an element differed by 0.01 e in the median, and by about 0.3 e at most, in perchlorates, where our DFT code's match a calculation with all the electrons."}, "notes": ["Sites are numbered by element in the order of the structure's list, and are given only where an element's atoms differ by 0.05 e or more.", "A Bader charge is not an oxidation state: in a salt it's usually smaller, and in an alloy it also counts how the atoms share the space.", "Our own script averages the atoms' charges, and gives any maximum of the density on a bond between two like atoms of a non-metal or metalloid to those atoms.", "Electrons between the atoms, as in an electride, count as an atom's unless the density has a maximum there."], "structure": {"cell": {"a": 3.641, "c": 18.902}, "sites": [["La", "2g", 0, 0, 0.1857], ["La", "2g", 0, 0, 0.395], ["Sc", "1a", 0, 0, 0], ["Ga", "1d", 0.5, 0.5, 0.5], ["Ga", "2h", 0.5, 0.5, 0.0749], ["Ga", "2h", 0.5, 0.5, 0.2894]], "relaxed_in": "r²SCAN", "starting_structure": "a calculated one from the Alexandria database"}, "values": {"mean_charges_e": {"La": 1.18, "Sc": 1.42, "Ga": -1.23}, "charges_of_unlike_sites_e": {"Ga1": -1.19, "Ga2": -1.26, "Ga3": -1.21}, "mean_basin_volumes_Å3": {"La": 24.5, "Sc": 12.9, "Ga": 27.9}}, "ground_state": {"method": "r²SCAN", "program": "our DFT code", "energy_above_hull_meV_per_atom": 76, "magnetic_order": "none"}, "run_times": {"this_property": ["Our DFT code, r²SCAN single point with Bader charges (10 atoms, 392 k-points): 39 s on 4 vCPUs (AMD EPYC)."]}}